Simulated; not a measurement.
{"formula": "Sr3Pd2Sb3", "space_group": "Cmcm", "property": "Mössbauer parameters", "of": {"nucleus": "121Sb"}, "method": {"name": "r²SCAN+rVV10", "program": "dft", "known_error": "In our tests its isomer shifts missed 16 measured ones by 0.5 mm/s on average, and its quadrupole couplings missed 83 measured ones of various elements, three of them Sb's, by 10% in the median."}, "notes": ["The parameters are for atoms at rest. Velocities are for the γ ray of 37.13 keV. The coupling is eQVzz, for the ground level's tabulated quadrupole moment Q of −543 mb (Stone, IAEA, INDC(NDS)-0833, 2021). A site's number counts its element's sites in the structure's order.", "The isomer shift is against InSb, from the density at the nucleus by a straight line that is fitted to the measured shifts of 16 sites. In our tests that line put InSb itself at +0.47 mm/s, and not at zero. How well it ranks similar crystals hasn't been tested.", "Spin–orbit coupling is left out, which can move the gradients at and beside Sb. In our tests it moved some heavy elements' by next to nothing, and Bi's in Bi₂Se₃ by over half.", "Where the asymmetry is near 1, the signs and Vzz's axis say little."], "structure": {"cell": {"a": 4.734, "b": 11.429, "c": 15.817}, "sites": [["Sr", "4c", 0, 0.1283, 0.25], ["Sr", "8f", 0, 0.4103, 0.1096], ["Pd", "8f", 0, 0.2982, 0.5965], ["Sb", "4c", 0, 0.8274, 0.25], ["Sb", "8f", 0, 0.1222, 0.0362]], "relaxed_in": "r²SCAN+rVV10", "starting_structure": "a calculated one from the Alexandria database"}, "values": {"sites": {"Sb1": {"isomer_shift_mm_per_s": 1.52, "quadrupole_coupling_mm_per_s": -4.93, "Vzz_1e21_V_per_m2": 11.2, "asymmetry": 0.91, "Vzz_axis": "along c"}, "Sb2": {"isomer_shift_mm_per_s": 0.57, "quadrupole_coupling_mm_per_s": -13.12, "Vzz_1e21_V_per_m2": 29.9, "asymmetry": 0.17, "Vzz_axis": "at 67° to its shortest bond (to Pd)"}}, "mean_isomer_shift_mm_per_s": 0.89}, "ground_state": {"method": "r²SCAN+rVV10", "program": "dft", "energy_above_hull_meV_per_atom": 13, "magnetic_order": "none"}, "notes_on_the_results": {"notes": ["By Löwdin's projections, Sb1's valence shell holds 1.44 s and 3.86 p electrons, of which the p orbital along the axis of Vzz holds 1.21 electrons, and the two across it 1.33 each on average; Sb2's valence shell holds 1.51 s and 3.55 p electrons, of which the p orbital along the axis of Vzz holds 0.97 electrons, and the two across it 1.29 each on average. These counts move charge from anions to cations, so they compare only between sites with like neighbours, and to about 0.03 electron. In our tests such counts followed large changes of a gradient, but not always those of about 10%. In a few test crystals an s electron was worth about −19 mm/s of shift, and a p electron +1."]}, "run_times": {"this_property": ["r²SCAN+rVV10 single point with electric field gradients, 2 runs (16 atoms): 24 s (288 k-points) and 29 s (480 k-points) on 16 vCPUs (AMD EPYC).", "r²SCAN+rVV10 single point (16 atoms, 288 k-points): 56 s on 16 vCPUs (AMD EPYC).", "Together these used 29 vCPU-minutes."]}}